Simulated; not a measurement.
{"formula": "MoRhIr2", "space_group": "Ama2", "property": "electric field gradients and quadrupole couplings", "method": {"name": "r²SCAN", "program": "dft", "known_error": "These runs use's own PAW data, which differ from the ground state's."}, "notes": ["The gradients are for atoms at rest. Vzz is the tensor's principal value of largest size. A coupling is the size of eQVzz/h, for the isotope's tabulated quadrupole moment Q (Stone, IAEA, INDC(NDS)-0833, 2021). A site's number counts its element's sites in the structure's order.", "Spin–orbit coupling is left out, which can move the gradients at and beside Ir. In our tests it moved some heavy elements' by next to nothing, and Bi's in Bi₂Se₃ by over half."], "caution": "Some of these results are doubtful; see the notes after them.", "structure": {"cell": {"a": 4.373, "b": 9.513, "c": 5.483}, "sites": [["Mo", "4b", 0.25, 0.1673, 0], ["Rh", "4b", 0.25, 0.4173, 0.2525], ["Ir", "4b", 0.25, 0.1665, 0.502], ["Ir", "4b", 0.25, 0.4176, 0.7524]], "relaxed_in": "r²SCAN", "starting_structure": "a calculated one from the Open Quantum Materials Database"}, "values": {"sites": {"Mo": {"Vzz_1e21_V_per_m2": 2.52, "asymmetry": 0.92, "isotope": "95Mo", "quadrupole_coupling_size_MHz": 1.34, "highest_NQR_line_MHz": 0.359}, "Rh": {"Vzz_1e21_V_per_m2": 0.91, "asymmetry": 0.84}, "Ir1": {"Vzz_1e21_V_per_m2": 4.39, "asymmetry": 0.82, "Vzz_axis": "at 55° to its shortest bond (to Rh)", "isotope": "191Ir", "quadrupole_coupling_size_MHz": 86.6, "highest_NQR_line_MHz": 47.9}, "Ir2": {"Vzz_1e21_V_per_m2": -5.26, "asymmetry": 0.56, "Vzz_axis": "along a", "isotope": "191Ir", "quadrupole_coupling_size_MHz": 104, "highest_NQR_line_MHz": 54.6}}}, "ground_state": {"method": "r²SCAN", "program": "dft", "energy_above_hull_meV_per_atom": 0, "magnetic_order": "none"}, "notes_on_the_results": {"notes": ["By Löwdin's projections in the DFT code, Ir1's d orbitals hold 7.85 electrons, and dxy + dx²−y² − (dxz + dyz)/2 − dz² is −0.03, with z along the axis of Vzz; Ir2's d orbitals hold 7.84 electrons, and dxy + dx²−y² − (dxz + dyz)/2 − dz² is +0.04, with z along the axis of Vzz. These counts move charge from anions to cations, so they compare only between sites with like neighbours, and to about 0.03 electron. A positive imbalance makes Vzz more positive, but uneven p orbitals, which aren't counted, often outweigh it.", "The gradient at Ir1 and Ir2 is less sure than the known error says.", "At Mo and Rh, a coarser mesh of k-points may change the gradient by up to a quarter, or by 0.04 × 10²¹ V/m² where it is small.", "Where the asymmetry is near 1, Vzz's sign and axis say little."]}, "run_times": {"this_property": ["r²SCAN single point with electric field gradients (8 atoms, 3,510 k-points): 4.0 min on 4 vCPUs (Intel Xeon).", "r²SCAN single point with electric field gradients on a coarser k-mesh as a check (8 atoms, 1,728 k-points): 65 s on 4 vCPUs (Intel Xeon).", "r²SCAN single point (8 atoms, 768 k-points): 53 s on 4 vCPUs (AMD EPYC).", "Together these used 24 vCPU-minutes."]}}